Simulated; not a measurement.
{"material": "amorphous Ti₀.₉B₀.₁O₁.₉₅ on GaN", "family": "amorphous insulators on GaN and silicon carbide", "design": {"channel": "GaN", "host": "Ti", "guest": "B", "share": 0.1, "nitrogen": 0}, "what": "one cell of amorphous Ti₀.₉B₀.₁O₁.₉₅", "formula": "Ti32B4O70", "method": "Quenched from the melt with the learned potential PET-MAD, which also gave the vibrations, and relaxed with its cell in r²SCAN (our DFT code). The gap with vibrations is from one snapshot, so its difference from the gap at rest is noisy. A gap is at Γ. It passes over one filled level for every 20 anions, and up to as many empty ones that are spread over fewer than ten atoms. The number of empty levels that are passed over is 1 in r²SCAN, 1 in HSE06, and in dielectric-dependent PBE0 1 at rest and 4 in the snapshot. So those four gaps may not all end on the same level. With 1 empty level passed over in each, and the same filled ones, the gaps would be 3.54, 4.74, 5.63 and 5.39 eV. Our DFT code is version 0.2.0, and VASP is version 6.6.1, in our patched build r10. PET-MAD gives forces in two ways, as the gradient of its energy and by a quicker direct prediction, which needn't agree with it. This cell was quenched with the gradient, and the glasses in the method's own check against measurements with the direct forces. The optical permittivity is from r²SCAN in VASP.", "check_against_measurements": {"summary": "Barriers for holes were compared with 18 photoemission values from three groups, mostly of simple oxides on GaN. A change of insulator within one group's values was 0.63 eV off, against 1.03 eV for predicting no change, but among the metal oxides alone it was hardly better than predicting no change. Barriers for electrons failed the same check (1.6 eV off, no better than no change), and oxynitrides, the interface's own dipole and the other properties are unchecked.", "properties": {"barrier for holes": {"bar": "missed, with an error in a change of 0.63 eV, where 0.5 was allowed and predicting no change gives 1.03", "least_change_taken_as_resolved": "0.65 eV"}}, "failed": {"barrier for electrons": "an error in a change of 1.63 eV, against a bar of 0.50 and 1.60 for predicting no change"}}, "known_limit": "Against 12 measured cases on GaN and SiC, ten of this method's conduction edges were within about 0.8 eV, as often high as low. MgO's was about 3 eV too low, and that of an oxide of Al and Ti 1.5 eV too high. So a change in the barrier for electrons between insulators was no better than predicting none.", "caveats": ["By our own rule, a cell is partly crystallised if its cations' strongest Bragg peak is over half a perfect crystal's. Glassy ones have 0.15 to 0.4 of it, and some lie between.", "The hybrid's gaps of these glasses can miss those of real films by about 2 eV either way. Silica's is 9.9 eV against a measured 8.9 (Afanas'ev and Stesmans, 2000), and MgO's barriers on GaN are 2.3 eV for holes and 0.1 for electrons, against a measured 1.2 and 2.8 (Supardan and colleagues, 2019)."], "quench_ps": 14.4, "partly_crystallised": false, "density_g_cm3": 2.744, "optical_permittivity_zz": 3.804, "gap_ev": {"r2scan": 3.541, "hse06": 4.736, "dielectric_dependent_pbe0": 5.629, "dielectric_dependent_pbe0_with_vibrations": null}, "cations": {"B": {"anions_around": 3.0, "median_bond_angstrom": 1.374}, "Ti": {"anions_around": 4.688, "median_bond_angstrom": 1.838}}, "largest_force_left_ev_angstrom": 0.057, "structure_from_learned_potential": {"lattice_angstrom": [[11.763, 0.0, 0.0], [0.0, 11.763, 0.0], [0.0, 0.0, 11.763]], "sites_fractional": [["Ti", 0.626, 0.2843, 0.2317], ["O", 0.7062, 0.3584, 0.3396], ["O", 0.1837, 0.3518, 0.3526], ["Ti", 0.5112, 0.9215, 0.8924], ["O", 0.2196, 0.0215, 0.7063], ["O", 0.0693, 0.5674, 0.331], ["O", 0.5939, 0.0726, 0.5081], ["Ti", 0.7173, 0.3642, 0.9539], ["O", 0.333, 0.9157, 0.1529], ["O", 0.633, 0.6775, 0.0533], ["O", 0.1427, 0.7775, 0.7309], ["O", 0.0028, 0.7011, 0.5305], ["O", 0.353, 0.8788, 0.8906], ["O", 0.8374, 0.5522, 0.4247], ["Ti", 0.878, 0.268, 0.154], ["B", 0.1469, 0.0424, 0.9347], ["Ti", 0.2255, 0.5742, 0.0147], ["O", 0.3921, 0.1925, 0.7233], ["Ti", 0.7359, 0.7989, 0.7239], ["Ti", 0.29, 0.5133, 0.6001], ["O", 0.2319, 0.0622, 0.0146], ["Ti", 0.1077, 0.5065, 0.8138], ["Ti", 0.0063, 0.73, 0.681], ["O", 0.0814, 0.9816, 0.3637], ["O", 0.3277, 0.2676, 0.1129], ["O", 0.2489, 0.7219, 0.0369], ["O", 0.2758, 0.6439, 0.5237], ["Ti", 0.5504, 0.6065, 0.6143], ["O", 0.7546, 0.3571, 0.107], ["O", 0.7864, 0.7225, 0.8717], ["O", 0.9768, 0.6055, 0.778], ["O", 0.1401, 0.9268, 0.9106], ["Ti", 0.3322, 0.1141, 0.1316], ["Ti", 0.9794, 0.0888, 0.3929], ["O", 0.9324, 0.2303, 0.021], ["Ti", 0.5078, 0.9296, 0.2087], ["O", 0.3451, 0.125, 0.5001], ["O", 0.0689, 0.3669, 0.8601], ["O", 0.8948, 0.8253, 0.7111], ["Ti", 0.9688, 0.8273, 0.1631], ["B", 0.0414, 0.2141, 0.6201], ["O", 0.8777, 0.95, 0.1494], ["B", 0.5707, 0.7645, 0.0946], ["Ti", 0.9834, 0.2435, 0.8696], ["Ti", 0.2131, 0.9394, 0.286], ["Ti", 0.2797, 0.1492, 0.6386], ["O", 0.5328, 0.3772, 0.1523], ["Ti", 0.1046, 0.4403, 0.2539], ["O", 0.5221, 0.77, 0.1985], ["O", 0.4345, 0.3554, 0.8568], ["Ti", 0.7818, 0.2456, 0.6902], ["Ti", 0.2446, 0.8738, 0.0328], ["Ti", 0.9557, 0.6469, 0.3963], ["O", 0.936, 0.1533, 0.2628], ["Ti", 0.9074, 0.6344, 0.9315], ["O", 0.3863, 0.5159, 0.028], ["O", 0.8215, 0.2991, 0.8416], ["O", 0.7348, 0.1679, 0.1908], ["O", 0.5073, 0.0688, 0.8769], ["O", 0.8098, 0.5247, 0.9536], ["O", 0.0744, 0.5731, 0.963], ["O", 0.2648, 0.0865, 0.269], ["O", 0.1516, 0.2397, 0.6399], ["O", 0.7144, 0.8656, 0.5822], ["O", 0.4249, 0.532, 0.6867], ["O", 0.9753, 0.3771, 0.208], ["O", 0.3148, 0.4023, 0.498], ["O", 0.497, 0.7135, 0.5201], ["O", 0.5099, 0.6528, 0.8626], ["Ti", 0.7289, 0.0084, 0.5352], ["O", 0.2604, 0.5354, 0.8608], ["O", 0.272, 0.8439, 0.39], ["O", 0.8316, 0.0197, 0.4064], ["O", 0.617, 0.2553, 0.9475], ["O", 0.9608, 0.2244, 0.7051], ["O", 0.608, 0.4738, 0.9025], ["O", 0.6115, 0.5019, 0.523], ["O", 0.1229, 0.8773, 0.1566], ["O", 0.3657, 0.4245, 0.3046], ["O", 0.5565, 0.8685, 0.0343], ["O", 0.2067, 0.4785, 0.141], ["O", 0.3449, 0.8455, 0.6427], ["O", 0.4585, 0.96, 0.3519], ["O", 0.9373, 0.7287, 0.0543], ["Ti", 0.472, 0.0992, 0.4183], ["Ti", 0.5169, 0.2218, 0.8225], ["O", 0.0797, 0.1224, 0.8889], ["O", 0.7871, 0.095, 0.644], ["O", 0.4775, 0.0719, 0.1347], ["O", 0.6721, 0.6562, 0.6993], ["Ti", 0.3829, 0.4051, 0.1495], ["O", 0.6593, 0.9561, 0.2465], ["Ti", 0.4369, 0.5043, 0.873], ["Ti", 0.3527, 0.7757, 0.5074], ["Ti", 0.2494, 0.8848, 0.7616], ["B", 0.29, 0.3908, 0.3845], ["O", 0.0063, 0.1772, 0.5149], ["O", 0.1524, 0.4981, 0.6648], ["O", 0.9306, 0.7623, 0.2969], ["O", 0.7954, 0.346, 0.5741], ["Ti", 0.7878, 0.031, 0.2439], ["O", 0.6301, 0.2496, 0.7203], ["O", 0.6239, 0.876, 0.7979], ["Ti", 0.6548, 0.6271, 0.9086], ["Ti", 0.7397, 0.4397, 0.4647], ["O", 0.5241, 0.2094, 0.3217]]}, "structure_after_r2scan": {"lattice_angstrom": [[11.537, 0.052, 0.045], [0.052, 12.095, 0.273], [0.045, 0.273, 11.695]], "sites_fractional": [["Ti", 0.632, 0.2889, 0.2274], ["O", 0.7041, 0.3574, 0.3401], ["O", 0.1834, 0.367, 0.3658], ["Ti", 0.513, 0.9257, 0.8989], ["O", 0.2278, 0.0201, 0.6989], ["O", 0.0651, 0.5764, 0.3237], ["O", 0.5939, 0.0841, 0.503], ["Ti", 0.7174, 0.3556, 0.9568], ["O", 0.3312, 0.9, 0.1543], ["O", 0.6268, 0.6752, 0.0757], ["O", 0.1371, 0.7855, 0.7278], ["O", 0.9976, 0.7007, 0.527], ["O", 0.3554, 0.8789, 0.8892], ["O", 0.8341, 0.5534, 0.4184], ["Ti", 0.89, 0.2639, 0.1613], ["B", 0.1468, 0.0396, 0.9294], ["Ti", 0.2261, 0.5749, 0.0138], ["O", 0.3944, 0.1953, 0.7235], ["Ti", 0.7261, 0.7952, 0.7213], ["Ti", 0.2917, 0.5139, 0.6069], ["O", 0.2342, 0.0571, 0.0076], ["Ti", 0.1066, 0.5043, 0.8162], ["Ti", 0.0034, 0.7303, 0.6774], ["O", 0.0799, 0.9675, 0.3685], ["O", 0.3251, 0.271, 0.1095], ["O", 0.2436, 0.7198, 0.0321], ["O", 0.266, 0.6432, 0.5324], ["Ti", 0.5524, 0.6063, 0.6002], ["O", 0.7592, 0.3487, 0.1096], ["O", 0.7722, 0.7078, 0.8686], ["O", 0.9771, 0.6065, 0.7787], ["O", 0.1392, 0.9279, 0.9082], ["Ti", 0.3243, 0.1203, 0.1222], ["Ti", 0.9886, 0.0813, 0.3976], ["O", 0.9446, 0.2322, 0.0265], ["Ti", 0.5025, 0.932, 0.2109], ["O", 0.3431, 0.1386, 0.4926], ["O", 0.075, 0.3644, 0.8648], ["O", 0.8877, 0.819, 0.7106], ["Ti", 0.9613, 0.8306, 0.154], ["B", 0.0452, 0.2105, 0.621], ["O", 0.8761, 0.9561, 0.1441], ["B", 0.5708, 0.7662, 0.1111], ["Ti", 0.9872, 0.2448, 0.8712], ["Ti", 0.2104, 0.9319, 0.2796], ["Ti", 0.284, 0.1517, 0.6361], ["O", 0.5368, 0.3807, 0.1443], ["Ti", 0.1013, 0.4475, 0.2602], ["O", 0.5246, 0.7773, 0.2165], ["O", 0.4351, 0.3561, 0.8562], ["Ti", 0.7852, 0.2485, 0.6901], ["Ti", 0.2444, 0.8692, 0.0309], ["Ti", 0.9502, 0.6512, 0.3923], ["O", 0.9548, 0.1486, 0.264], ["Ti", 0.9094, 0.6334, 0.9345], ["O", 0.3858, 0.5128, 0.025], ["O", 0.8246, 0.2991, 0.8431], ["O", 0.7452, 0.1696, 0.2034], ["O", 0.5141, 0.07, 0.8767], ["O", 0.8145, 0.5272, 0.9736], ["O", 0.0708, 0.5679, 0.9672], ["O", 0.2517, 0.0789, 0.2552], ["O", 0.156, 0.242, 0.6388], ["O", 0.7063, 0.8819, 0.5872], ["O", 0.4306, 0.537, 0.6904], ["O", 0.9754, 0.3755, 0.218], ["O", 0.3241, 0.4137, 0.5025], ["O", 0.4932, 0.7103, 0.5024], ["O", 0.5201, 0.6447, 0.8664], ["Ti", 0.7296, 0.0201, 0.5398], ["O", 0.2595, 0.5391, 0.8584], ["O", 0.2706, 0.8339, 0.3847], ["O", 0.8346, 0.022, 0.4096], ["O", 0.6172, 0.25, 0.9552], ["O", 0.9627, 0.2283, 0.7043], ["O", 0.6115, 0.4679, 0.9108], ["O", 0.6066, 0.4974, 0.516], ["O", 0.1181, 0.8759, 0.1535], ["O", 0.3732, 0.4181, 0.3055], ["O", 0.5589, 0.8656, 0.0424], ["O", 0.2081, 0.4801, 0.1456], ["O", 0.3468, 0.8392, 0.6402], ["O", 0.4487, 0.9695, 0.3507], ["O", 0.9343, 0.7384, 0.0425], ["Ti", 0.4704, 0.104, 0.4106], ["Ti", 0.5165, 0.2234, 0.8252], ["O", 0.0791, 0.12, 0.8826], ["O", 0.7856, 0.1032, 0.6484], ["O", 0.4675, 0.0657, 0.1236], ["O", 0.6758, 0.6647, 0.6668], ["Ti", 0.3826, 0.4018, 0.149], ["O", 0.6564, 0.9625, 0.2498], ["Ti", 0.4425, 0.5016, 0.8695], ["Ti", 0.3474, 0.7696, 0.5067], ["Ti", 0.2517, 0.884, 0.7565], ["B", 0.2953, 0.3979, 0.3907], ["O", 0.0151, 0.1615, 0.522], ["O", 0.15, 0.4904, 0.6678], ["O", 0.9194, 0.7656, 0.2897], ["O", 0.7996, 0.348, 0.571], ["Ti", 0.789, 0.0291, 0.2477], ["O", 0.6305, 0.2581, 0.7242], ["O", 0.6135, 0.8702, 0.7998], ["Ti", 0.6557, 0.6183, 0.9368], ["Ti", 0.7386, 0.4399, 0.4596], ["O", 0.5207, 0.2058, 0.3037]]}, "notes_on_the_results": {"why_null": "Values of dielectric_dependent_pbe0_with_vibrations that aren't known to be sound are left out."}, "run_times": ["r²SCAN and HSE06 on the channel's crystal in our DFT code (4 atoms): 11 s on 16 vCPUs (Intel Xeon).", "melt and quench of the insulator on the channel with PET-MAD, 10 runs (289 atoms): 703 to 2,804 s each on 16 vCPUs (AMD EPYC, Intel Xeon).", "r²SCAN relaxation of the stack in our DFT code, 10 runs (379 atoms): 392 to 1,318 s each on 16 vCPUs (AMD EPYC, Intel Xeon).", "melt, quench and vibrations of the glass with PET-MAD, on its energy's gradient, 6 runs (106 atoms): 3,892 to 4,094 s each on 4 vCPUs (AMD EPYC).", "r²SCAN relaxation of the glass in our DFT code, 6 runs (106 atoms): 137 to 436 s each on 16 vCPUs (AMD EPYC, Intel Xeon).", "levels of the glass in our DFT code, once with HSE06 and twice with dielectric-dependent PBE0, 6 runs (106 atoms): 332 to 733 s each on 16 vCPUs (AMD EPYC, Intel Xeon)."]}